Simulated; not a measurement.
{"formula": "Ba5Y8Zn4O21", "space_group": "I4/m", "property": "relaxed structure and formation energy", "method": {"name": "r²SCAN", "program": "dft", "known_error": "On oxides and halides in our tests, it missed measured formation enthalpies by 0.07 eV per atom and volumes by 1% on average. Its competing phases and elements may have used any of our builds. Put on one zero, their energies agreed within 0.13 meV per atom in nine of ten, but about one magnetic run in fifty ended in another state."}, "notes": ["A learned potential took the relaxation's first steps, and DFT finished it. No distortion of lower symmetry was looked for, except any that an order of spins or orbitals brings, so the crystal may be unstable against one.", "The hull is built from a list of measured and predicted phases of these elements, in the same method. Most of those were relaxed by a learned potential and then loosely by DFT, which in a few left the potential's cell as it was.", "In our tests the cohesive energies of 22 transition metals missed by 0.4 eV per atom on average, and a compound carries its elements' errors in proportion.", "A label such as Ba1 counts that element's sites, in the structure's order.", "The formation energy is relative to bcc Ba, hcp Y (ferromagnetic in r²SCAN, unlike the real metal; the moments lower that metal by about 40 meV per Y atom), hcp Zn and O₂ molecules.", "Our list of phases has no other structure of this formula, so none was compared.", "The relaxed crystal is itself among the listed phases, one from the Materials Project.", "The gap in r²SCAN is typically 20 to 30% too narrow, by our tests."], "structure": {"cell": {"a": 13.761, "c": 5.707}, "sites": [["Ba", "2a", 0, 0, 0], ["Ba", "8h", 0.1391, 0.4652, 0], ["Y", "8h", 0.1674, 0.7523, 0], ["Y", "8h", 0.3573, 0.5883, 0], ["Zn", "8h", 0.0408, 0.2511, 0], ["O", "2b", 0, 0, 0.5], ["O", "8h", 0.0367, 0.6283, 0], ["O", "16i", 0.0475, 0.8219, 0.2489], ["O", "16i", 0.1474, 0.2584, 0.2468]], "relaxed_in": "r²SCAN", "before_relaxation": {"source": "a calculated one from the Materials Project", "space_group": "I4/m", "cell": {"a": 13.934, "c": 5.77}, "sites": [["Ba", "2a", 0, 0, 0], ["Ba", "8h", 0.1389, 0.4638, 0], ["Y", "8h", 0.1679, 0.7527, 0], ["Y", "8h", 0.3576, 0.5883, 0], ["Zn", "8h", 0.0402, 0.251, 0], ["O", "2b", 0, 0, 0.5], ["O", "8h", 0.0374, 0.6275, 0], ["O", "16i", 0.0477, 0.8222, 0.2492], ["O", "16i", 0.148, 0.2575, 0.2471]]}}, "values": {"formation_energy_eV_per_atom": -3.152, "energy_above_hull_meV_per_atom": 0, "cohesive_energy_eV_per_atom": 6.01, "band_gap_eV": 3.86, "gap_is_direct": false, "least_direct_gap_eV": 3.91, "density_g_per_cm3": 6.13, "volume_Å3_per_atom": 14.22, "magnetic_order": "none", "dimensions_of_bonding": 3, "is_polar": false, "nearest_neighbours_Å": {"Zn–O": 1.97, "Y–O": 2.28, "Ba–O": 2.65}, "neighbours": {"Ba1": "10 O (2 at 2.85 and 8 at 2.91 Å)", "Ba2": "10 O at 2.65 to 3.22 Å", "Y1 and Y2": "7 O at 2.28 to 2.48 Å", "Zn": "5 O (1 at 1.97, 2 at 2.04 and 2 at 2.12 Å) [ZnO₅ square pyramid]", "O1": "4 Y at 2.31 Å and 2 Ba at 2.85 Å", "O2": "1 Zn at 1.97 Å, 1 Y at 2.48 Å and 4 Ba (1 at 2.65, 1 at 2.74 and 2 at 2.86 Å)", "O3 and O4": "1 Zn at 2.04 to 2.12 Å, 3 Y at 2.28 to 2.40 Å and 2 Ba at 2.90 to 3.22 Å"}, "shortest_distances_of_other_pairs_Å": {"Y–Zn": 2.87, "Ba–Zn": 3.24, "Y–Y": 3.27, "Ba–Y": 3.45, "Ba–Ba": 3.95}, "lowest_mixture_of_other_formulas": [{"formula": "BaY2ZnO5", "space_group": "Pnma", "share_of_atoms": 0.829, "formation_energy_eV_per_atom": -3.163, "structure_is_from": "the Materials Project"}, {"formula": "BaY2O4", "space_group": "Pnma", "share_of_atoms": 0.092, "formation_energy_eV_per_atom": -3.585, "structure_is_from": "the Materials Project"}, {"formula": "Ba2ZnO3", "space_group": "C2/c", "share_of_atoms": 0.079, "formation_energy_eV_per_atom": -2.456, "structure_is_from": "the Materials Project"}], "energy_above_that_mixture_meV_per_atom": -6}, "notes_on_the_results": {"notes": ["Through its 10 O, Ba1 shares faces with 8 Y, edges with 4 Y and 4 Zn, and corners with 10 Ba. Through its 10 O, Ba2 shares faces with 4 Ba, 4 Y and 3 Zn, edges with 1 Ba and 2 Y, and corners with 4 Ba, 5 Y and 1 Zn. Through its 7 O, Y1 shares faces with 3 Ba and 1 Zn, edges with 2 Ba, 5 Y and 1 Zn, and corners with 3 Ba, 2 Y and 2 Zn. Through its 7 O, Y2 shares faces with 3 Ba and 2 Y, edges with 1 Ba, 3 Y and 2 Zn, and corners with 2 Ba, 3 Y and 2 Zn. Through its 5 O, Zn shares faces with 3 Ba and 1 Y, edges with 1 Ba and 3 Y, and corners with 1 Ba and 4 Y.", "No moments survive from a start with parallel spins.", "The band gap is indirect, from the zone-boundary point k = (1, 0, 0) to the zone-boundary point k = (0.5, 0.5, 0). The least direct gap lies at the zone-boundary point k = (0.5, 0.5, 0). Here k is in the reciprocal axes of the conventional cell."]}, "run_times": {"relaxation_and_ground_state": ["The learned potential PET-MAD, first guess at the structure, which DFT may not use (38 atoms): 14 s on 4 vCPUs (AMD EPYC).", "r²SCAN single point, 2 runs (38 atoms): 27 s (81 k-points) and 39 s (24 k-points, spin-polarised) on 4 vCPUs (Intel Xeon 6975P-C).", "r²SCAN relaxation (38 atoms, 24 k-points, 5 steps): 11 s on 16 vCPUs (AMD EPYC).", "r²SCAN single point with band energies, 2 runs (38 atoms, 24 k-points): 18 s (bands at 8 k-points) and 48 s (bands at 39 k-points) on 4 vCPUs (AMD EPYC 9R45).", "Together these used 13 vCPU-minutes."]}}